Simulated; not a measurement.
{"formula": "NaBiCuBr5", "space_group": "C2/c", "property": "electric field gradients and quadrupole couplings", "method": {"name": "r²SCAN+rVV10", "program": "dft", "known_error": "In our tests on 74 crystals, 83 quadrupole couplings of various elements lay typically 10% from the measured ones, and within 25% four times in five, though small ones can be far off."}, "notes": ["The gradients are for atoms at rest. Vzz is the tensor's principal value of largest size. A coupling is the size of eQVzz/h, for the isotope's tabulated quadrupole moment Q (Stone, IAEA, INDC(NDS)-0833, 2021, and for Bi arXiv:2503.19488). A site's number counts its element's sites in the structure's order. The gradients are calculated with harder PAW data than usual, which can change the gradients at elements other than Bi by about a tenth.", "Spin–orbit coupling is left out, which can move the gradients at and beside Bi. In our tests it moved some heavy elements' by next to nothing, and Bi's in Bi₂Se₃ by over half.", "The remaining notes are on the crystal's structure and ground state.", "r²SCAN binds monovalent Cu in halides too weakly against divalent Cu and the metal, by 0.3 to 0.5 eV for each Cu atom in our tests against measurement. So it makes the real CuCl, CuBr and CuI unstable, and halides with less Cu too stable.", "r²SCAN+rVV10 puts Cu's and Ag's filled d levels too high, so such a compound's gap is typically 1 to 2 eV too narrow, and can close.", "With spin–orbit coupling a gap in r²SCAN+rVV10 is usually too narrow, so it needn't be nearer the real one than the gap without."], "caution": "Some of these results are doubtful; see the notes after them.", "structure": {"cell": {"a": 8.591, "b": 12.22, "c": 10.082, "beta": 111.68}, "sites": [["Na", "4e", 0, 0.3933, 0.25], ["Bi", "4a", 0, 0, 0], ["Cu", "4e", 0, 0.6952, 0.25], ["Br", "4e", 0, 0.1111, 0.25], ["Br", "8f", 0.1588, 0.1936, 0.6474], ["Br", "8f", 0.1648, 0.4224, 0.9478]], "relaxed_in": "r²SCAN+rVV10", "starting_structure": "a calculated one from the Alexandria database"}, "values": {"sites": {"Na": {"Vzz_1e21_V_per_m2": 0.79, "asymmetry": 0.91, "isotope": "23Na", "quadrupole_coupling_size_MHz": 1.98, "highest_NQR_line_MHz": 1.12}, "Bi": {"Vzz_1e21_V_per_m2": 15.7, "asymmetry": 0.37, "Vzz_axis": "towards a neighbouring Br", "isotope": "209Bi", "quadrupole_coupling_size_MHz": 160, "highest_NQR_line_MHz": 26.4}, "Cu": {"Vzz_1e21_V_per_m2": 0.9, "asymmetry": 0.1, "isotope": "63Cu", "quadrupole_coupling_size_MHz": 4.8, "highest_NQR_line_MHz": 2.4}, "Br1": {"Vzz_1e21_V_per_m2": 24.1, "asymmetry": 0.95, "isotope": "79Br", "quadrupole_coupling_size_MHz": 180, "highest_NQR_line_MHz": 103}, "Br2": {"Vzz_1e21_V_per_m2": 19.5, "asymmetry": 0.91, "isotope": "79Br", "quadrupole_coupling_size_MHz": 146, "highest_NQR_line_MHz": 82.5}, "Br3": {"Vzz_1e21_V_per_m2": 21.9, "asymmetry": 0.4, "isotope": "79Br", "quadrupole_coupling_size_MHz": 163, "highest_NQR_line_MHz": 83.8}}}, "ground_state": {"method": "r²SCAN+rVV10", "program": "dft", "energy_above_hull_meV_per_atom": 53, "magnetic_order": "none"}, "notes_on_the_results": {"notes": ["By Löwdin's projections, Bi's p orbital along the axis of Vzz holds 0.65 electrons, and the two across it 0.69 each on average. These counts move charge from anions to cations, so they compare only between sites with like neighbours, and to about 0.03 electron. In our tests an imbalance of under 0.2 electron followed the gradient poorly.", "Where the asymmetry is near 1, Vzz's sign and axis say little."]}, "run_times": {"this_property": ["r²SCAN+rVV10 single point with electric field gradients (16 atoms, 96 k-points, 800 eV cutoff): 56 s on 16 vCPUs (Intel Xeon).", "r²SCAN+rVV10 single point (16 atoms, 96 k-points): 24 s on 16 vCPUs (Intel Xeon).", "Together these used 21 vCPU-minutes."]}}